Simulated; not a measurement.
{"formula": "Sr3Co2TaO9", "space_group": "C2", "property": "orbital make-up of the electronic states", "method": {"name": "r²SCAN+U (U = 2.3 eV on Co), with Löwdin's projections of the states", "program": "our DFT code", "known_error": "In our tests on eleven compounds of Cr to Ni, VASP's U, which acts on other orbitals than our DFT code's, gave the d states 1 to 9 points more of the valence edge, in one made the lowest empty state another band's, and moved the d states' centre up by up to 0.4 eV and the anion's p down by up to 0.6 in the five where those were compared, while another choice of orbitals often changes a share by 10 to 60% of itself."}, "notes": ["Our DFT code projects the states on free atoms' orbitals, made orthogonal by Löwdin's method, and our own script averages over energy, so counts and shares are approximate.", "A shell's centre is the mean energy of the middle 80% of its filled states, over all its element's atoms, and its marks are the means around their 10% and 90% points. Its count includes its share of the bonds, so a formally empty shell has one too.", "What a shell has below the lowest energy that is counted, as in the 2s bands of N, O and F, is left out, so its count can be short.", "Energies are from the valence-band top, and states are counted down to −12 eV. A shell may have gaps between its marks, so its centre is a mean and needn't be a level. Weight in a distant band can pull a mark far out, and the centre too.", "The U lowers the filled states of the shell that it acts on and raises the empty ones, so these figures depend on its size.", "The shares of the highest filled and the lowest empty state are means over any states that are degenerate with them. Those within 0.3 eV can differ, since a flatter band nearby can outweigh that state.", "The rest of the states lies in shells that aren't named, such as most elements' outer s, or in no orbital, as between the atoms. Most metals' empty p shells aren't projected on, so their neighbours' counts and shares take in part of that weight.", "The empty d shell of Sr is projected on for the shares, and not for the counts.", "The d shell of Sr is wide enough to take in part of the neighbours' states, so its weight in the filled states can be too high.", "These states are calculated without spin–orbit coupling, which would split Ta 5d.", "The remaining notes are on the crystal's structure and ground state.", "In our tests on oxides, the gap in r²SCAN with a U missed measured ones by 0.5 eV on average, and was about as often too wide as too narrow.", "r²SCAN+U can choose the wrong magnetic order, or give one to a crystal that really has none.", "With a U, an order of the d orbitals can distort a crystal far more than it really does."], "caution": "The crystal's structure or ground state is in some doubt; see the notes after the results.", "values": {"filled_shells": {"Co 3d": {"electrons_per_atom": 6.8, "centre_eV": -4.86, "lower_mark_eV": -6.8, "upper_mark_eV": -1.3}, "Ta 5d": {"electrons_per_atom": 2.4, "centre_eV": -4.12, "lower_mark_eV": -5.6, "upper_mark_eV": -2.5}, "O 2p": {"electrons_per_atom": 5.1, "centre_eV": -2.56, "lower_mark_eV": -5.2, "upper_mark_eV": -0.8}}, "shares_within_0.3_eV_of_the_valence_band_top_percent": {"O 2p": 72, "Co 3d": 22, "Ta 5d": 1, "Sr 4d": 1, "the rest": 5}, "shares_within_0.3_eV_of_the_conduction_band_bottom_percent": {"O 2p": 66, "Co 3d": 27, "Ta 5d": 1, "the rest": 5}, "shares_of_the_highest_filled_state_percent": {"O 2p": 72, "Co 3d": 22, "the rest": 5}, "shares_of_the_lowest_empty_state_percent": {"O 2p": 63, "Co 3d": 30, "Ta 5d": 2, "the rest": 5}}, "structure": {"cell": {"a": 9.61, "b": 5.558, "c": 6.805, "beta": 90.55}, "sites": [["Sr", "2a", 0, 0, 0], ["Sr", "4c", 0.1655, 0.5024, 0.3239], ["Co", "4c", 0.1665, 0.5038, 0.8384], ["Ta", "2b", 0, 0.0072, 0.5], ["O", "2a", 0, 0.4853, 0], ["O", "4c", 0.082, 0.7702, 0.6728], ["O", "4c", 0.0845, 0.2717, 0.6658], ["O", "4c", 0.1673, 0.0115, 0.3359], ["O", "4c", 0.2496, 0.2043, 0.9936]], "relaxed_in": "r²SCAN+U (U = 2.3 eV on Co)", "starting_structure": "a calculated one from the Alexandria database"}, "ground_state": {"method": "r²SCAN+U", "program": "our DFT code", "energy_above_hull_meV_per_atom": 34, "magnetic_order": "antiferromagnetic"}, "notes_on_the_results": {"notes": ["The remaining notes are on the crystal's structure and ground state.", "The crystal's relaxation began in space group P-3m1 with 15 atoms in the primitive cell, and didn't keep that symmetry.", "The electrons with a U may settle in several states, and this is the lowest that a search found in this cell."]}, "run_times": {"this_property": ["Our DFT code, r²SCAN+U single point with density of states, 2 runs (30 atoms, 90 k-points, 480-point k-mesh for the density of states, spin-polarised): 6.6 to 6.8 min each on 16 vCPUs (AMD EPYC).", "Of these, the runs added for the analysis of the shells (methods run: r²SCAN+U) used 1.8 vCPU-hours.", "Of these, the runs added for the analysis of the band edges (methods run: r²SCAN+U) used 1.8 vCPU-hours.", "A calculation may also rest on runs that weren't added for it."]}}